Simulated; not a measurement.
{"formula": "Rb2PtAs2", "space_group": "Cmcm", "property": "band gap under pressure", "method": {"name": "r²SCAN+rVV10, from cells of slightly less and more volume with the shape and atoms relaxed, at 0 K", "program": "dft", "known_error": "In our tests of r²SCAN on nine mostly stiff crystals without moments, the gap's dE/d ln V was on average 1.0 eV from the measured one and its dE/dP 7 meV per GPa, though a soft crystal's error per GPa can be many times that."}, "notes": ["The slopes leave out spin–orbit coupling, which can change them."], "caution": "Some of these results are doubtful; see the notes after them.", "values": {"gap_slope_with_pressure_meV_per_GPa": null, "gap_slope_with_log_volume_eV": null, "least_direct_gap_slope_with_log_volume_eV": 1.62, "hydrostatic_bulk_modulus_GPa": 23.9}, "structure": {"cell": {"a": 6.592, "b": 14.595, "c": 6.214}, "sites": [["Rb", "4c", 0, 0.2048, 0.25], ["Rb", "4c", 0, 0.5848, 0.25], ["Pt", "4a", 0, 0, 0], ["As", "8g", 0.1837, 0.8937, 0.25]], "relaxed_in": "r²SCAN+rVV10", "starting_structure": "a calculated one from the Materials Project"}, "ground_state": {"method": "r²SCAN+rVV10", "program": "dft", "energy_above_hull_meV_per_atom": 0, "band_gap_eV": 0.58, "band_gap_with_spin_orbit_eV": 0.57, "magnetic_order": "none"}, "notes_on_the_results": {"notes": ["With 2% less and more volume (steps of 0.02 in ln V), and the shape and atoms relaxed, the pressure changes by +0.51 and −0.45 GPa, which is a bulk modulus of 23.9 GPa. Each 1% of volume changes a by 0.47%, b by 0.20% and c by 0.32%.", "The r²SCAN+rVV10 gap changes by −69 meV when squeezed and by +32 meV when stretched. Those make no single slope. The squeezed side alone gives a dE/d ln V of 3.45 eV and the stretched side 1.59, and neither counts as a result.", "The least direct gap changes by −33 meV when squeezed and by +32 meV when stretched, so its dE/d ln V is 1.62 eV and its dE/dP is −67.9 meV per GPa.", "The remaining notes are on the crystal's structure and ground state.", "An estimate puts this formula's other structure higher. It rests on a stored DFT result in the DFT code's r²SCAN, shifted by a fit to the scale of the DFT code's r²SCAN+rVV10. Only the shift depends on a structure that a learned potential relaxed.", "At its size, the gap in r²SCAN+rVV10 is typically 20 to 40% too narrow, by our tests, and can be under half the real one."]}, "run_times": {"this_property": ["r²SCAN+rVV10 relaxation in a fixed cell, 8 runs (10 atoms, 128 k-points): from 8 s (1 step) to 15 s (4 steps) on 16 vCPUs (AMD EPYC), summing to 91 s.", "r²SCAN+rVV10 single point with band energies, 3 runs (10 atoms, bands at 30 k-points): from 23 s (96 k-points) to 25 s (90 k-points) on 4 vCPUs (AMD EPYC), summing to 71 s.", "Together these used 29 vCPU-minutes."]}}